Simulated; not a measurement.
{"material": "Two layers of PtSe₂, antiparallel, under a vertical pressure of 1 GPa", "series": ["Two layers of PtSe₂, antiparallel: the vertical pressure changes"], "method": "Plane-wave PAW DFT in VASP, with static nuclei and a dipole correction, for a free-standing stack. It's relaxed in r²SCAN+rVV10 at 400 eV and 12×12 k-points, and again in each of rev-vdW-DF2, optB86b-vdW and LDA, on that method's own lattice. The lattice is the lone layer's. HSE06-D3(BJ) gives single points on the r²SCAN+rVV10 structures, at 350 eV and 9×9 k-points. Levels are generalised Kohn–Sham ones, on the mesh and the lines of symmetry, or for HSE06 on its mesh and at the main method's edges and valleys. Spin–orbit coupling is left out unless it's named, and starts with spin were tried in r²SCAN+rVV10. Each layer's type of structure is assumed, and it may never have been made in that form. The whole upper layer is shifted along the cell's long diagonal, and at each shift only its mean place in the plane is held. Each stacking keeps its symmetry, which in the hollows is threefold. Barriers and stresses are read from a Fourier series through those energies and slopes. The pressure is a constant force on the outermost atoms, whose work the energies include. Real bilayers switch by moving their walls, so the barrier gives no coercive field. The FFT grids are set by hand, so that compared runs share them, and VASP warns wherever one is under its accurate size.", "definitions": "In the eclipsed stacking the facing anions lie over each other, and the hollow ones are a third and two thirds of the cell's long diagonal from it. A stacking's letters are its planes' sites from the bottom, with capitals for the anions and a space between layers. Two layers are parallel if the sites run the same way from the first plane of each to its second. The binding energy is against the layers alone on the same lattice, per area of one interface, and a spacing is between the facing planes of atoms. The potential's step is the electrostatic potential in the vacuum above less that below, and so is positive where the dipole points up. An electron's vacuum level is that much higher below than above. The polarisation is the dipole per area, which is ε₀ times the step. The moved electrons are those that cross the middle of a gap as the layers are put together.", "known_errors": ["Against measurements, r²SCAN+rVV10's mean absolute error, as a share of their mean, is 16% for the steps of BN's and four dichalcogenides' parallel stacks of 2 to 6 layers (chiefly Wang et al., arXiv:2108.07659, and Cao et al., arXiv:2407.20303; 14 values, mostly too low; 18% in changes between like cases, with 13 of 16 the right way; mark met); 2.8% for a BN bilayer's steps up to 1.7 GPa (arXiv:2609.30491; 5 values, mostly too high; 13% in changes between like cases, with 10 of 10 the right way; mark met); 6% for the splittings at K between the layers of WSe₂ (2 values; 36% in changes between like cases, with 1 of 1 the right way; mark met); 7% for bilayers' shear modes (10 values, mostly too low; 29% in changes between like cases, with 4 of 4 the right way; mark met); 6% for their breathing modes (7 values, mostly too low; 48% in changes between like cases, with 5 of 5 the right way; mark met); 51% for a shear wall's width in WS₂ (Weston et al., arXiv:1911.12664, who don't define it; 1 value, too high; mark missed); 0.3% for hexagonal layers' lattice constants, against their bulk crystals' (11 values, mostly too high; 2.2% in changes between like cases, with 53 of 53 the right way; mark met); 1.6% for the distances between layers' middles, against their bulk crystals' (13 values, mostly too high; 3.4% in changes between like cases, with 67 of 67 the right way; mark met). The marks are our own, and were set beforehand.", "Barriers and binding energies weren't checked against measurements. In an early sample of these bilayers, the bridge's energy differs from the RPA's by 6% (40 cases, and 30% at worst) in r²SCAN+rVV10, and by 77% (40 cases, mostly above, and 124% at worst) in HSE06-D3(BJ). Neither the RPA nor HSE06-D3(BJ) has its own spacings, on which that energy depends steeply.", "The LDA has no long-range dispersion. Its binding energies in an early sample of bilayers differ from r²SCAN+rVV10's by 34% (144 cases, mostly below, and 50% at worst).", "In an early sample, Quantum ESPRESSO differs from VASP by 7% (47 cases, mostly below, and at worst −9.9 against +1.9 mV) in the step, and 11% (56 cases, mostly below, and 18% at worst) in the bridge's energy. Each such percentage is the sum of the differences' sizes over the sum of the values'. A later case can differ by more than the sample's worst.", "A Janus layer's own step differs between the codes through Quantum ESPRESSO's potentials, which were made for PBE. In one MoSSe layer its step is 11% under VASP's with PseudoDojo's and 5% over with SG15's, while harder potentials move VASP's by under 2%.", "Band edges and gaps weren't checked against measurements. These methods' gaps, HSE06's included, are usually under a free layer's quasiparticle gap."], "layers_from_the_bottom": [{"layer": "PtSe₂", "structure": "octahedral (T)", "r²SCAN+rVV10": {"own_lattice_constant_A": 3.687, "strain_percent": 0.0, "size_of_its_own_step_V": 0.0}}], "symmetry": "The two hollow stackings are each other's mirror images, with the same energy and opposite dipoles. So only the first is listed, and the bridge and the eclipsed stacking have no vertical dipole.", "lattice_constant_A": {"r²SCAN+rVV10": 3.687, "rev-vdW-DF2": 3.713, "optB86b-vdW": 3.71, "LDA": 3.679}, "stackings": {"first hollow": {"sites": "AbC AcB", "spacing_A": {"r²SCAN+rVV10": 2.833, "rev-vdW-DF2": 2.684, "optB86b-vdW": 2.688, "LDA": 2.557}, "potential's_step_mV": {"r²SCAN+rVV10": 98.3, "rev-vdW-DF2": 98.0, "optB86b-vdW": 97.6, "LDA": 120.0, "HSE06-D3(BJ)": 105.3}, "upward_force_left_on_the_upper_layer_eV_per_A_per_cell": {"HSE06-D3(BJ)": -0.195}, "electrons_moved_up_1e12_per_cm2": {"r²SCAN+rVV10": [-3.71]}, "rise_of_the_mean_potential_at_the_atoms_between_the_layers_mV": {"r²SCAN+rVV10": 86.7, "rev-vdW-DF2": 83.3, "rev-vdW-DF2 with spin–orbit coupling": 87.6, "optB86b-vdW": 83.3, "LDA": 104.3, "HSE06": 95.1}, "shear_mode_of_rigid_layers_per_cm": {"r²SCAN+rVV10": 19.3, "rev-vdW-DF2": 20.9, "optB86b-vdW": 20.9, "LDA": 22.7}, "breathing_mode_of_rigid_layers_per_cm": {"r²SCAN+rVV10": 30.7, "rev-vdW-DF2": 33.4, "optB86b-vdW": 33.2, "LDA": 37.3}, "gap_eV": {"r²SCAN+rVV10": 0.75, "rev-vdW-DF2": 0.427, "optB86b-vdW": 0.448, "LDA": 0.34, "HSE06": 1.101}, "valence_and_conduction_edges_against_the_vacuum_above_eV": {"r²SCAN+rVV10": [-5.299, -4.549], "rev-vdW-DF2": [-5.158, -4.731], "optB86b-vdW": [-5.115, -4.667], "LDA": [-5.037, -4.697], "HSE06": [-5.442, -4.342]}, "their_places": {"r²SCAN+rVV10": ["0.21 of the way from Γ to K, with 53% and 47% on the layers from the bottom", "0.50 of the way from Γ to M, with 46% and 54% on the layers from the bottom"], "rev-vdW-DF2 with spin–orbit coupling": ["0.21 of the way from Γ to K, with 54% and 46% on the layers from the bottom", "0.50 of the way from Γ to M, with 43% and 57% on the layers from the bottom"], "HSE06": ["0.21 of the way from Γ to K, with 52% and 48% on the layers from the bottom", "0.50 of the way from Γ to M, with 45% and 55% on the layers from the bottom"]}}, "bridge": {"sites": "midway between the hollows", "energy_over_the_first_hollow_meV_per_cell": {"r²SCAN+rVV10": 35.3, "LDA": 47.16, "HSE06-D3(BJ)": 55.51}, "spacing_A": {"r²SCAN+rVV10": 2.964, "LDA": 2.692}, "upward_force_left_on_the_upper_layer_eV_per_A_per_cell": {"HSE06-D3(BJ)": -0.178}}, "eclipsed": {"sites": "AbC CbA", "energy_over_the_first_hollow_meV_per_cell": {"r²SCAN+rVV10": 171.4, "optB86b-vdW": 195.88, "LDA": 214.24, "HSE06-D3(BJ)": 276.39}, "spacing_A": {"r²SCAN+rVV10": 3.652, "rev-vdW-DF2": 3.566, "optB86b-vdW": 3.564, "LDA": 3.515}, "upward_force_left_on_the_upper_layer_eV_per_A_per_cell": {"HSE06-D3(BJ)": -0.129}}}, "sliding_between_the_hollows": {"change_in_the_step_from_the_first_to_the_second_mV": {"r²SCAN+rVV10": -196.5, "rev-vdW-DF2": -195.9, "optB86b-vdW": -195.2, "LDA": -240.0, "HSE06-D3(BJ)": -210.7}, "half_the_change_in_polarisation_pC_per_m": {"r²SCAN+rVV10": 0.87, "rev-vdW-DF2": 0.867, "optB86b-vdW": 0.864, "LDA": 1.063, "HSE06-D3(BJ)": 0.933}, "methods_agree_on_that_change's_sign": "yes", "barrier_from_the_lower_hollow_meV_per_cell": {"r²SCAN+rVV10": 35.3, "LDA": 47.16}, "barrier_from_the_lower_hollow_meV_per_A2": {"r²SCAN+rVV10": 2.998, "LDA": 4.024}, "largest_shear_stress_out_of_the_lower_hollow_MPa": {"r²SCAN+rVV10": 712.0, "optB86b-vdW": 806.0, "LDA": 956.0}}, "lone_wall_between_opposite_domains": {"model": "These are worked out from each method's sliding curve and the layer's stiffness, by the continuum Frenkel–Kontorova model of two flat sheets that share the strain, and not from a cell with a wall in it. A shear wall runs along the slip, and a tensile one across it. The width is the slip over its steepest gradient.", "layer's_C11_and_C12_N_per_m": {"r²SCAN+rVV10": [81.9, 22.9], "rev-vdW-DF2": [71.7, 19.9], "optB86b-vdW": [72.1, 20.2], "LDA": [75.3, 20.8]}, "shear_wall's_energy_eV_per_nm": {"r²SCAN+rVV10": 1.055, "rev-vdW-DF2": 1.064, "optB86b-vdW": 1.061, "LDA": 1.168}, "shear_wall's_width_nm": {"r²SCAN+rVV10": 2.64, "rev-vdW-DF2": 2.32, "optB86b-vdW": 2.33, "LDA": 2.18}, "tensile_wall's_energy_eV_per_nm": {"r²SCAN+rVV10": 1.758, "rev-vdW-DF2": 1.771, "optB86b-vdW": 1.77, "LDA": 1.942}, "tensile_wall's_width_nm": {"r²SCAN+rVV10": 4.39, "rev-vdW-DF2": 3.87, "optB86b-vdW": 3.88, "LDA": 3.63}}, "r²SCAN+rVV10_along_the_long_diagonal": {"shift_from_the_eclipsed_stacking_A": [0.0, 1.064, 2.129, 2.661, 3.193], "energy_meV_per_cell": [171.4, 111.29, 0.0, 20.16, 35.3], "spacing_A": [3.652, 3.317, 2.833, 2.901, 2.964], "potential's_step_mV": [0.0, 16.0, 98.3, 64.7, 0.0]}, "r²SCAN+rVV10_structure_in_the_first_hollow": {"cell_A": [[3.1932, -1.8436, 0.0], [3.1932, 1.8436, 0.0], [0.0, 0.0, 23.0]], "fractional_positions": {"Se": "0.0000 0.0000 0.3235; 0.6667 0.6667 0.4384; 0.0000 0.0000 0.5615; 0.3333 0.3333 0.6765", "Pt": "0.3333 0.3333 0.3811; 0.6667 0.6667 0.6190"}}, "run_times": ["r²SCAN+rVV10 relaxation in VASP, 7 runs (3 to 6 atoms): 47 to 293 s each on 8 vCPUs (AMD EPYC, Intel Xeon).", "r²SCAN+rVV10 relaxation in VASP, 4 runs (6 atoms): 400 to 611 s each on 16 vCPUs (AMD EPYC).", "r²SCAN+rVV10 single point and bands in VASP (6 atoms): 114 s on 16 vCPUs (AMD EPYC).", "r²SCAN+rVV10 single points in VASP (6 atoms): 470 s on 8 vCPUs (AMD EPYC).", "rev-vdW-DF2 relaxation in VASP, 9 runs (3 to 6 atoms): 28 to 483 s each on 8 vCPUs (AMD EPYC, Intel Xeon).", "rev-vdW-DF2 single point and bands in VASP (6 atoms): 86 s on 8 vCPUs (AMD EPYC).", "rev-vdW-DF2 single point and bands with spin–orbit coupling in VASP (6 atoms): 405 s on 16 vCPUs (AMD EPYC).", "rev-vdW-DF2 single points in VASP (6 atoms): 205 s on 8 vCPUs (Intel Xeon).", "optB86b-vdW relaxation in VASP, 9 runs (3 to 6 atoms): 22 to 620 s each on 8 vCPUs (AMD EPYC, Intel Xeon).", "optB86b-vdW single point and bands in VASP (6 atoms): 87 s on 8 vCPUs (AMD EPYC).", "optB86b-vdW single points in VASP (6 atoms): 247 s on 8 vCPUs (AMD EPYC).", "LDA relaxation in VASP, 9 runs (3 to 6 atoms): 20 to 371 s each on 8 vCPUs (AMD EPYC, Intel Xeon).", "LDA single point and bands in VASP (6 atoms): 56 s on 8 vCPUs (AMD EPYC).", "LDA single points in VASP (6 atoms): 210 s on 8 vCPUs (AMD EPYC).", "HSE06-D3(BJ) single point in VASP, 3 runs (6 atoms): 315 to 1,033 s each on 32 vCPUs (AMD EPYC).", "r²SCAN+rVV10 single points with spin in VASP (6 atoms): 526 s on 8 vCPUs (AMD EPYC).", "r²SCAN+rVV10 single points of the layers, together and alone, in VASP (6 atoms): 133 s on 8 vCPUs (AMD EPYC)."]}